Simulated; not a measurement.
{"material": "amorphous C₈₀B₁₅Si₅ at 2.049 g/cm³", "nominal_atomic_percent": {"B": 15.0, "C": 80.0, "Si": 5.0}, "how_its_cells_were_made": "Learned potentials (NEPs) cooled 6 melts of about 102 atoms (starting temperature 4100 to 4400 K) at 36 to 150 K/ps, at the stated density. Of several coolings of each, the amorphous one of lowest energy was annealed by the learned potential PET-MAD. The amorphous ones were 4 from NEP89. VASP, in r²SCAN+rVV10 without spin, then relaxed each glass's atoms at 0 K. Springs hindered gas molecules from forming while it was hot. The density is an input. So fast a quench leaves far more dangling bonds than a real film has, and the composition may really crystallise or unmix.", "cell": "Number 1 of 4. One cell's values scatter about the glass's.", "atoms_in_the_cell": {"B": 16, "C": 83, "Si": 5}, "structure": {"method": "A learned potential's quench, last relaxed in r²SCAN+rVV10 by our DFT code.", "cubic_cell_side_angstrom": 10.202, "positions_angstrom": {"B": [[4.86, 7.08, 7.99], [6.94, 8.32, 0.67], [6.56, 8.56, 2.23], [10.0, 4.98, 4.11], [2.03, 6.64, 1.99], [3.07, 9.0, 4.54], [0.01, 3.71, 8.75], [9.73, 1.49, 2.83], [9.18, 9.48, 6.05], [2.13, 4.34, 8.0], [0.45, 2.77, 1.88], [10.17, 2.66, 4.03], [4.22, 2.75, 6.97], [9.36, 9.34, 7.76], [8.27, 2.6, 3.61], [6.05, 2.43, 0.86]], "C": [[6.5, 3.36, 6.3], [5.55, 8.49, 6.07], [5.39, 2.68, 9.7], [6.01, 2.66, 5.14], [3.58, 4.74, 5.32], [7.01, 8.45, 8.09], [3.15, 0.05, 5.53], [3.64, 5.24, 3.89], [1.41, 8.01, 6.31], [9.67, 6.71, 7.14], [8.15, 9.04, 8.7], [1.09, 2.09, 5.04], [9.51, 7.31, 2.0], [0.43, 1.36, 1.37], [4.49, 7.3, 0.49], [1.96, 3.01, 5.76], [10.17, 10.04, 4.99], [3.55, 6.36, 10.07], [9.06, 3.61, 6.27], [0.4, 6.54, 2.17], [7.78, 3.58, 6.91], [7.77, 9.1, 5.76], [5.75, 7.74, 10.11], [0.91, 0.12, 9.35], [1.35, 4.21, 9.29], [5.09, 8.52, 2.55], [2.8, 7.97, 2.22], [3.02, 1.03, 1.36], [2.46, 5.83, 0.66], [2.4, 8.98, 3.13], [0.76, 4.25, 1.59], [0.57, 6.18, 4.95], [4.61, 7.6, 6.61], [1.79, 6.6, 4.48], [2.75, 0.85, 7.94], [10.16, 3.61, 7.15], [9.0, 6.2, 8.03], [3.98, 0.99, 4.94], [4.47, 2.3, 5.3], [1.57, 4.73, 0.38], [0.4, 7.0, 6.18], [3.73, 1.85, 8.02], [7.07, 9.16, 4.52], [7.54, 9.08, 3.25], [7.1, 5.06, 1.97], [3.25, 5.3, 7.75], [2.52, 10.18, 6.87], [0.1, 10.11, 3.49], [5.95, 7.76, 8.74], [5.46, 1.51, 1.91], [4.81, 5.0, 3.19], [4.58, 0.56, 3.63], [8.16, 9.01, 10.1], [0.74, 0.88, 5.33], [4.15, 7.93, 1.73], [1.71, 0.72, 1.88], [5.86, 1.36, 3.25], [1.56, 9.13, 7.19], [0.6, 9.46, 8.23], [3.45, 5.62, 6.34], [4.67, 9.21, 3.78], [7.49, 3.63, 8.43], [3.12, 1.34, 10.17], [0.26, 5.13, 2.53], [2.6, 6.03, 3.44], [5.68, 8.97, 4.8], [2.46, 7.67, 5.27], [6.76, 2.13, 4.08], [3.52, 7.03, 6.03], [1.45, 10.01, 2.84], [6.07, 3.32, 8.6], [4.16, 2.0, 9.38], [1.35, 3.66, 6.81], [6.85, 8.66, 6.7], [3.44, 3.29, 5.6], [5.93, 5.08, 2.65], [9.12, 9.76, 0.67], [2.18, 0.75, 9.25], [5.52, 3.34, 7.33], [9.2, 3.75, 4.68], [10.18, 0.41, 0.26], [4.16, 0.99, 2.17], [3.84, 6.15, 8.67]], "Si": [[7.71, 3.31, 1.63], [9.14, 9.12, 2.42], [8.37, 5.23, 9.37], [8.73, 2.92, 9.7], [7.93, 6.55, 1.22]]}}, "density": {"method": "It's an input.", "g_per_cm3": 2.05}, "pressure": {"method": "The static pressure at that density, in r²SCAN+rVV10 by our DFT code.", "known_error": "It was within 1.5 GPa of VASP's in 19 films. It depends on the quench, and isn't a prediction of a deposited film's stress.", "gpa": -0.2}, "thermal_conductivity": {"method": "Calculated by the harmonic theory of Allen and Feldman, in r²SCAN+rVV10 without spin, by our plane-wave PAW DFT code. That relaxed the cell's atoms again at its volume, to 0.003 eV/Å, and found its force constants by perturbation theory, at 500 eV and the k-point (¼, ¼, ¼). They were interpolated to 4×4×4 wavevectors. The long-ranged forces of the Born charges are left out in this cell, where the filled and empty levels at that k-point, which may be a defect's, lie within 0.5 eV, and the levels there are smeared by 0.05 eV. A mode's diffusivity sums its couplings to the others by the heat flux, and we gave that sum's delta function a Gaussian's standard deviation of 2.3 meV, which is four spacings of the lower half of the modes. The modes have Bose–Einstein statistics, and the structure is frozen at every temperature. Anharmonicity, the long free paths of sound waves, any electrons' heat and a film's interfaces are left out.", "known_error": "It failed its check, and can read far too low. For 17 films of silicon nitride, silicon and carbon at room temperature, it gave a median 0.7 of the measured value, and 0.4 to 1.0 for eight in ten. It told them apart no better than one constant does. Hydrogenated silicon came out at a third of the measured value, and a bulk diamond-like carbon at under a tenth. Three carbon films read 0.8 to 1.5 at room temperature, and 0.4 to 0.9 at 100 K.", "at_300_k_w_per_m_k": 1.62, "along_x_y_and_z_at_300_k_w_per_m_k": [1.78, 1.01, 2.05], "by_temperature_w_per_m_k": {"100 K": 0.48, "150 K": 0.826, "200 K": 1.14, "250 K": 1.4, "300 K": 1.62, "400 K": 1.93, "500 K": 2.13, "600 K": 2.26}}, "notes_on_the_results": {"remarks": ["2 of the 6 melts ended with crystallites or stacked layers, and are left out."]}, "run_times": ["r²SCAN+rVV10 relaxation, perturbation theory and Allen–Feldman sums in our DFT code (104 atoms): 413 s on 16 vCPUs (AMD EPYC)."]}